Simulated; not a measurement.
{"formula": "YMgPdIn", "space_group": "F-43m", "property": "plasma frequency and Fermi velocity", "method": {"name": "r²SCAN", "program": "The DFT code and BoltzTraP2 26.3.1", "known_error": "In our tests on 28 metals, its plasma frequencies missed the measured ones by 13% in the median and were mostly too high, most of all in the magnets Fe and FeSn, at 1.7 and 2.6 times the measured."}, "notes": ["BoltzTraP2 interpolated the bands from 84 irreducible k-points. The sums over the Fermi surface are at 300 K, without spin–orbit coupling. The plasma frequency is Drude's, unscreened. All electrons are taken to have one mean free path λ, which isn't calculated. Correlations that make electrons heavier are left out."], "structure": {"cell": {"a": 6.98}, "sites": [["Y", "4a", 0, 0, 0], ["Mg", "4b", 0.5, 0.5, 0.5], ["Pd", "4c", 0.25, 0.25, 0.25], ["In", "4d", 0.75, 0.75, 0.75]], "relaxed_in": "r²SCAN", "starting_structure": "a calculated one from the Alexandria database"}, "values": {"plasma_frequency_eV": 5.45, "rms_fermi_velocity_1e5_m_per_s": 6.82, "resistivity_times_mean_free_path_1e-16_ohm_m2": 12.4}, "ground_state": {"method": "r²SCAN", "program": "dft", "energy_above_hull_meV_per_atom": 118, "magnetic_order": "none"}, "notes_on_the_results": {"notes": ["On their own k-mesh, these sums have 0.52 states per eV and atom at the Fermi level."]}, "run_times": {"this_property": ["r²SCAN single point with band energies, 3 runs (4 atoms, 8×8×8 k-mesh): from 11 s (bands at 45 k-points) to 23 s (bands at 320 k-points) on 4 vCPUs (Intel Xeon), summing to 46 s.", "BoltzTraP2, band interpolation and Boltzmann transport, 2 runs (4 atoms, 3 bands): 8 s (45 irreducible k-points) and 8 s (84 irreducible k-points) on 4 vCPUs (AMD EPYC).", "Together these used 4.1 vCPU-minutes."]}}